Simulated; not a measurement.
{"formula": "Mn3NiIr12", "space_group": "P4/mmm", "property": "Bader charges", "method": {"name": "r²SCAN, with Bader's analysis of the density", "program": "our DFT code", "known_error": "In our tests on over 100 crystals, our DFT code's and VASP's mean charges of an element differed by 0.01 e in the median, and by about 0.3 e at most, in perchlorates, where our DFT code's match a calculation with all the electrons."}, "notes": ["Sites are numbered by element in the order of the structure's list, and are given only where an element's atoms differ by 0.05 e or more.", "A Bader charge is not an oxidation state: in a salt it's usually smaller, and in an alloy it also counts how the atoms share the space.", "Our own script averages the atoms' charges, and gives any maximum of the density on a bond between two like atoms of a non-metal or metalloid to those atoms.", "Electrons between the atoms, as in an electride, count as an atom's unless the density has a maximum there.", "The values leave out spin–orbit coupling.", "The remaining notes are on the crystal's structure and ground state.", "r²SCAN can give a metal moments that are too large, or that the real one lacks, and can choose the wrong order."], "values": {"mean_charges_e": {"Mn": 1.03, "Ni": 0.43, "Ir": -0.29}, "charges_of_unlike_sites_e": {"Ir1": -0.35, "Ir2": -0.15, "Ir3": -0.33, "Ir4": -0.34, "Ir5": -0.25}, "mean_basin_volumes_Å3": {"Mn": 8.9, "Ni": 9.5, "Ir": 15.4}}, "structure": {"cell": {"a": 3.808, "c": 15.252}, "sites": [["Mn", "1a", 0, 0, 0], ["Mn", "2g", 0, 0, 0.2529], ["Ni", "1b", 0, 0, 0.5], ["Ir", "1c", 0.5, 0.5, 0], ["Ir", "1d", 0.5, 0.5, 0.5], ["Ir", "2h", 0.5, 0.5, 0.2506], ["Ir", "4i", 0, 0.5, 0.1259], ["Ir", "4i", 0, 0.5, 0.3765]], "relaxed_in": "r²SCAN", "starting_structure": "a calculated one from the Alexandria database"}, "ground_state": {"method": "r²SCAN", "program": "our DFT code", "energy_above_hull_meV_per_atom": 43, "magnetic_order": "ferrimagnetic"}, "run_times": {"this_property": ["Our DFT code, r²SCAN single point with Bader charges (16 atoms, 972 k-points, spin-polarised): 2.6 min on 16 vCPUs (Intel Xeon)."]}}